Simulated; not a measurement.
{"formula": "C2H10Br2N4OS2", "space_group": "P2/c", "property": "effective masses", "method": {"name": "r²SCAN+rVV10 without spin–orbit coupling or phonons, as the bare bands' conductivity masses, averaged over each edge's carriers at 300 K", "program": "The DFT code and BoltzTraP2 26.3.1"}, "notes": ["A carrier's mass is the harmonic mean over directions.", "The distance to the next band is the least at one k-point, among the states within 0.1 eV of the edge.", "Coordinates of k are in the reciprocal axes of the conventional cell.", "The remaining notes are on the crystal's structure and ground state.", "In a crystal of molecules, the gap in r²SCAN+rVV10 was typically 35 to 45% narrower than by G₀W₀ in our tests."], "values": {"electron_mass_mₑ": 3.1, "electron_masses_by_direction_mₑ": {"at 3° from a": 1.3, "along b": 9.1, "at 3° from the normal to the ab plane": 13}, "electron_density_of_states_mass_mₑ": 3.8, "effective_density_of_conduction_states_at_300_K_per_cm3": 1.8e+20, "conduction_bottom_at": "zone-boundary point k = (0.5, 0, 0)", "distance_to_the_next_conduction_band_eV": 0.0, "hole_mass_mₑ": 5.1, "hole_masses_by_direction_mₑ": {"at 4° from [10−1]": 3.0, "along b": 6.8, "at 24° from [101]": 8.7}, "hole_density_of_states_mass_mₑ": 4.9, "effective_density_of_valence_states_at_300_K_per_cm3": 2.7e+20, "valence_top_at": "zone-boundary point k = (0.5, 0.5, 0)", "distance_to_the_next_valence_band_eV": 0.0}, "structure": {"cell": {"a": 8.607, "b": 4.92, "c": 12.242, "beta": 99.13}, "sites": [["C", "4g", 0.3205, 0.0896, 0.1458], ["H", "4g", 0.0624, 0.3399, 0.8035], ["H", "4g", 0.0967, 0.0313, 0.1732], ["H", "4g", 0.1224, 0.2779, 0.073], ["H", "4g", 0.3732, 0.3593, 0.0348], ["H", "4g", 0.4628, 0.1796, 0.3952], ["O", "2e", 0, 0.7816, 0.25], ["N", "4g", 0.1698, 0.1425, 0.1319], ["N", "4g", 0.4192, 0.2157, 0.0922], ["S", "4g", 0.3814, 0.1694, 0.7454], ["Br", "4g", 0.2027, 0.3625, 0.4267]], "relaxed_in": "r²SCAN+rVV10", "starting_structure": "a measured one from the Crystallography Open Database"}, "ground_state": {"method": "r²SCAN+rVV10", "program": "dft", "energy_above_hull_meV_per_atom": 95, "magnetic_order": "none"}, "notes_on_the_results": {"on_the_method": {"known_error": "We have no test on crystals of molecules or on bands as narrow as its electrons' and holes', whose masses depend strongly on the functional, and whose real carriers often hop as small polarons."}}, "run_times": {"this_property": ["r²SCAN+rVV10 single point with band energies, 6 runs (42 atoms, 24 k-points): from 8 s (bands at 5 k-points) to 35 s (bands at 320 k-points) on 16 vCPUs (AMD EPYC), summing to 2.2 min.", "BoltzTraP2, band interpolation and Boltzmann transport (42 atoms, 12 bands, 499 irreducible k-points): 18 s on 4 vCPUs (AMD EPYC).", "Together these used 36 vCPU-minutes."]}}